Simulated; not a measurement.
{"formula": "HfPd2Ga2", "space_group": "Pmmn", "property": "orbital make-up of the electronic states", "method": {"name": "r²SCAN, with Löwdin's projections of the states", "program": "our DFT code", "known_error": "In our tests on 61 crystals, our DFT code and VASP agreed within 0.05 eV on a centre and 1 point on a share nine times in ten, but another choice of orbitals often changes a share by 10 to 60% of itself, and typically moves a centre by 0.1 eV, or by 0.3 for an early metal's d and 0.7 for a metal's p."}, "notes": ["Our DFT code projects the states on free atoms' orbitals, made orthogonal by Löwdin's method, and our own script averages over energy, so counts and shares are approximate.", "A shell's centre is the mean energy of the middle 80% of its filled states, over all its element's atoms, and its marks are the means around their 10% and 90% points. Its count includes its share of the bonds, so a formally empty shell has one too.", "Energies are from the Fermi level, and states are counted down to −12 eV, or −17 for Hf 5d, Ga 4s and Ga 4p. A shell may have gaps between its marks, so its centre is a mean and needn't be a level. Weight in a distant band can pull a mark far out, and the centre too.", "Densities of states are of both spins, and are converged to about 5%, except beside narrow peaks and in dips. Those at the Fermi level are averaged over about 0.1 eV, so beside a steep edge they take in its tail.", "The rest of the states lies in shells that aren't named, such as most elements' outer s, or in no orbital, as between the atoms. Most metals' empty p shells aren't projected on, so their neighbours' counts and shares take in part of that weight.", "These states are calculated without spin–orbit coupling, which would split Hf 5d."], "values": {"filled_shells": {"Hf 5d": {"electrons_per_atom": 2.9, "centre_eV": -2.46, "lower_mark_eV": -6.1, "upper_mark_eV": -0.3}, "Pd 4d": {"electrons_per_atom": 9.2, "centre_eV": -3.59, "lower_mark_eV": -5.2, "upper_mark_eV": -1.7}, "Ga 4s": {"electrons_per_atom": 1.1, "centre_eV": -6.81, "lower_mark_eV": -9.6, "upper_mark_eV": -1.7}, "Ga 4p": {"electrons_per_atom": 2.2, "centre_eV": -3.58, "lower_mark_eV": -7.6, "upper_mark_eV": -0.7}}, "states_at_the_fermi_level_per_eV_per_atom": 0.42, "mean_states_per_eV_per_atom_in_ranges_from_the_fermi_level": {"−1.5 to 0 eV": 0.53, "−0.3 to 0 eV": 0.41, "0 to 0.3 eV": 0.44, "0 to 1.5 eV": 0.41}, "shares_at_the_fermi_level_percent": {"Hf 5d": 44, "Ga 4p": 24, "Pd 4d": 22, "Ga 4s": 4, "the rest": 6}, "states_at_the_fermi_level_per_eV_per_atom_of_its_element": {"Hf 5d": 0.91, "Pd 4d": 0.23, "Ga 4s": 0.044, "Ga 4p": 0.25}}, "structure": {"origin_choice": 2, "cell": {"a": 3.109, "b": 4.43, "c": 11.797}, "sites": [["Hf", "2a", 0.25, 0.25, 0.2455], ["Pd", "2a", 0.25, 0.25, 0.646], ["Pd", "2b", 0.25, 0.75, 0.9622], ["Ga", "2a", 0.25, 0.25, 0.8593], ["Ga", "2b", 0.25, 0.75, 0.5338]], "relaxed_in": "r²SCAN", "starting_structure": "a calculated one from the Alexandria database"}, "ground_state": {"method": "r²SCAN", "program": "our DFT code", "energy_above_hull_meV_per_atom": 103, "magnetic_order": "none"}, "notes_on_the_results": {"notes": ["Within 1.5 eV of the Fermi level the density of states, per eV and atom and averaged over about 0.1 eV, is highest (0.66) at −0.80 eV. Within 1.5 eV of the Fermi level it is lowest (0.28) at +1.25 eV."]}, "run_times": {"this_property": ["Our DFT code, r²SCAN single point with density of states (10 atoms, 264 k-points, 1,890-point k-mesh for the density of states): 43 s on 16 vCPUs (Intel Xeon)."]}}